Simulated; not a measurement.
{"formula": "Li2AgPO4", "space_group": "I-42m", "property": "band gap", "method": {"name": "HSE06, without phonons or spin–orbit coupling, but for the values that name the coupling", "program": "dft", "known_error": "In our tests on 80 compounds of Cu or Ag, HSE06 missed the measured gap by 0.35 eV on average, and was usually too narrow."}, "notes": ["HSE06's band edges were sought on its k-mesh, at points where the ground state's bands lie at or near their edges, and where its own levels pointed to a narrower gap. So a place that symmetry doesn't fix is usually taken from those bands, and is only rough.", "Coordinates of k are in the reciprocal axes of the conventional cell."], "structure": {"cell": {"a": 4.827, "c": 7.415}, "sites": [["Li", "4d", 0, 0.5, 0.25], ["Ag", "2a", 0, 0, 0], ["P", "2b", 0, 0, 0.5], ["O", "8i", 0.1828, 0.1828, 0.3765]], "relaxed_in": "r²SCAN", "starting_structure": "a calculated one from the Alexandria database"}, "values": {"band_gap_eV": 3.94, "gap_type": "indirect", "valence_top_at": "near k = (0.58, 0, 0)", "conduction_bottom_at": "Γ", "least_direct_gap_eV": 5.15, "least_direct_gap_at": "Γ", "band_gap_with_spin_orbit_eV": 3.89}, "ground_state": {"method": "r²SCAN", "program": "dft", "energy_above_hull_meV_per_atom": 22, "band_gap_eV": 2.68, "magnetic_order": "none"}, "notes_on_the_results": {"notes": ["The gap with spin–orbit coupling is HSE06's, less the 0.05 eV that the coupling takes from the gap in r²SCAN on this structure."]}, "run_times": {"this_property": ["HSE06 single point with band energies (8 atoms, 5×5×5 k-mesh, bands at 2 k-points): 29 s on 16 vCPUs (Intel Xeon).", "r²SCAN+SOC single point with band energies (8 atoms, 5×5×5 k-mesh, with a search for the band edges over many further k-points): 4 s on 16 vCPUs (AMD EPYC).", "Together these used 8.8 vCPU-minutes.", "Of these, the runs added for a study of the band edges with spin–orbit coupling (methods run: r²SCAN+SOC) used 64 vCPU-seconds.", "A calculation may also rest on runs that weren't added for it."]}}